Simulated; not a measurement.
{"formula": "YSi2", "space_group": "I4_1/amd", "property": "dilute substitutional solute", "of": {"solute": "Zr"}, "method": {"name": "r²SCAN supercell, relaxed in a fixed cell and corrected for its strain", "program": "dft", "known_error": "In pure non-magnetic metals, plain r²SCAN missed 22 measured heats of solution by 0.13 eV on average and up to 0.5, 32 changes of volume by 0.6 Å³ and up to 3.8, with transition metals' the worst, and 18 bindings with a vacancy by 0.07 eV and up to 0.2, and all three heats at saturation were 0.3 to 0.7 eV too high; no compound was checked."}, "notes": ["One atom of Zr took the place of one of Y or Si in a supercell of 54 atoms that repeats every 11.1 Å, and the atoms were relaxed in the fixed cell. Each of two unlike sites was calculated.", "No site between the atoms was calculated. Each relaxation kept its starting symmetry, so a lower form with less would have been missed. Zero-point motion and the entropy of vibrations are left out."], "caution": "The crystal's structure or ground state is in some doubt; see the notes after the results.", "values": {"replaces": "Y", "heat_of_solution_from_its_element_eV": -0.85, "chemical_potential_of_the_replaced_atom_for_that_heat_from_its_element_eV": -1.93, "heat_of_solution_at_saturation_eV": 1.12, "change_of_volume_Å3_per_solute_atom": -7.7, "strongest_binding_with_a_neighbouring_vacancy_that_is_not_rare_at_that_chemical_potential_eV": 0.32, "that_vacancy_is_of": "Si"}, "structure": {"origin_choice": 2, "cell": {"a": 4.01, "c": 14.324}, "sites": [["Y", "4a", 0, 0.75, 0.125], ["Si", "8e", 0, 0.25, 0.2922]], "relaxed_in": "r²SCAN", "starting_structure": "a calculated one from the Materials Project"}, "ground_state": {"method": "r²SCAN", "program": "dft", "energy_above_hull_meV_per_atom": 78, "magnetic_order": "none"}, "notes_on_the_results": {"notes": ["Its heat of solution on Y is −0.85 eV, counted from ω-Zr (space group P6/mmm, lower in r²SCAN than its usual form), so dissolving it gives off heat. That is for the growth of the host that favours the solute most, with a chemical potential, counted from the element at 0 K, of −1.93 eV for Y, in equilibrium with elemental Si. It would be 1.38 eV on Si, in the growth that favours each. At saturation the heat on Y is 1.12 eV, with chemical potentials, counted from the elements at 0 K, of −1.97 eV for Zr and −1.93 eV for Y, in equilibrium with solid ZrSi₂ from the Materials Project. The higher that is, the less dissolves. The host lies 78 meV per atom above its competing phases, which set the chemical potentials. Its own atoms' are on average that much higher, and one element's may be several times that, which would shift the heats.", "Relaxing moves the nearest atoms: 12 Si by 0.05 Å inwards on average. By the cell's stress and the host's bulk modulus, each atom of Zr would shrink the crystal by 7.7 Å³, or 40% of a mean atom's volume. For the fixed cell's strain, 0.01 eV has been taken off its energy there. The Zr has next to no moment.", "Its binding energy with a vacancy of Si at 3.07 Å is 0.32 eV, so they attract. There the Zr, which is on Y, moves 0.09 Å away from the empty site. With other neighbours it is 0.32 eV for Si at 3.12 Å, 0.12 eV for Y at 4.10 Å and 0.06 eV for Y at 4.01 Å. Each is counted from the solute and the vacancy in cells of their own, with every cell corrected for its strain. A lone vacancy takes −0.62 eV on Si and 1.21 eV on Y, in the growth for which the heat of solution is given. A kind that takes over 0.3 eV more than the cheapest is rare, and its binding doesn't count.", "The remaining notes are on the crystal's structure and ground state.", "Learned potentials relaxed some other structures of this formula and put them higher, and DFT didn't calculate them, so one may still be lower."]}, "run_times": {"this_property": ["Choice of a supercell: 2 s on 16 vCPUs (Intel Xeon).", "r²SCAN single point, 3 runs (6 atoms, 1,152 k-points): 6 to 14 s each on 4 vCPUs, summing to 32 s.", "r²SCAN single point, 14 runs: from 32 s (54 atoms, 16 k-points, spin-polarised) to 2.5 min (53 atoms, 128 k-points) on 16 vCPUs (AMD EPYC), summing to 16 min.", "r²SCAN relaxation in a fixed cell, 16 runs (16 k-points): from 18 s (53 atoms, 4 steps) to 81 s (53 atoms, 9 steps) on 16 vCPUs (AMD EPYC), summing to 7.9 min.", "Together these used 6.4 vCPU-hours.", "Its runs, timed or not, include those on the perfect crystal, but not any shared ones behind its elements' energies and its competing phases."]}}